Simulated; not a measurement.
{"formula": "Ba3Al2P4", "space_group": "C2/c", "property": "band gap under pressure", "method": {"name": "r²SCAN+rVV10, from cells of slightly less and more volume with the shape and atoms relaxed, at 0 K", "program": "dft", "known_error": "In our tests of r²SCAN on nine mostly stiff crystals without moments, the gap's dE/d ln V was on average 1.0 eV from the measured one and its dE/dP 7 meV per GPa, though a soft crystal's error per GPa can be many times that."}, "notes": ["The remaining notes are on the crystal's structure and ground state.", "The gap in r²SCAN+rVV10 is typically 20 to 30% too narrow, by our tests."], "caution": "The crystal's structure or ground state is in some doubt; see the notes after the results.", "structure": {"cell": {"a": 13.599, "b": 10.476, "c": 6.998, "beta": 94.86}, "sites": [["Ba", "4e", 0, 0.1005, 0.25], ["Ba", "8f", 0.1282, 0.3703, 0.571], ["Al", "8f", 0.2061, 0.1228, 0.9338], ["P", "8f", 0.1222, 0.3141, 0.0275], ["P", "8f", 0.1689, 0.07, 0.6012]], "relaxed_in": "r²SCAN+rVV10", "starting_structure": "a calculated one from the Open Quantum Materials Database"}, "values": {"gap_slope_with_pressure_meV_per_GPa": -38.5, "gap_slope_with_log_volume_eV": 1.9, "least_direct_gap_slope_with_log_volume_eV": 1.9, "hydrostatic_bulk_modulus_GPa": 49.3}, "ground_state": {"method": "r²SCAN+rVV10", "program": "dft", "energy_above_hull_meV_per_atom": 12, "band_gap_eV": 1.38, "magnetic_order": "none"}, "notes_on_the_results": {"notes": ["With 2% less and more volume (steps of 0.02 in ln V), and the shape and atoms relaxed, the pressure changes by +1.03 and −0.94 GPa, which is a bulk modulus of 49.3 GPa. Each 1% of volume changes a by 0.30%, b by 0.27% and c by 0.43%, and the angles too.", "The r²SCAN+rVV10 gap changes by −38 meV when squeezed and by +38 meV when stretched, so dE/d ln V is 1.90 eV and dE/dP is −38.5 meV per GPa.", "The gap stays direct, so the least direct gap has nearly the same slope.", "The remaining notes are on the crystal's structure and ground state.", "The crystal lies 12 meV per atom above another structure of this formula, one from the Materials Project in space group Pnma."]}, "run_times": {"this_property": ["r²SCAN+rVV10 relaxation in a fixed cell, 9 runs (18 atoms, 90 k-points): from 11 s (1 step) to 24 s (5 steps) on 16 vCPUs (AMD EPYC), summing to 2.8 min.", "r²SCAN+rVV10 single point with band energies, 3 runs (18 atoms, 24 k-points): from 9 s (bands at 29 k-points) to 10 s (bands at 35 k-points) on 16 vCPUs (AMD EPYC), summing to 29 s.", "Together these used 52 vCPU-minutes."]}}